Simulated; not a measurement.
{"formula": "CoRh6Zn", "space_group": "C2/m", "property": "relaxed structure and formation energy", "method": {"name": "r²SCAN", "program": "dft", "known_error": "On magnetic metals in our tests, it missed measured formation enthalpies by 0.08 eV per atom and volumes by 2% on average. Its competing phases and elements may have used any of our builds. Put on one zero, their energies agreed within 0.13 meV per atom in nine of ten, but about one magnetic run in fifty ended in another state."}, "notes": ["A learned potential took the relaxation's first steps, and DFT finished it. No distortion of lower symmetry was looked for, except any that an order of spins or orbitals brings, so the crystal may be unstable against one.", "The hull is built from a list of measured and predicted phases of these elements, in the same method. Most of those were relaxed by a learned potential and then loosely by DFT, which in a few left the potential's cell as it was.", "In our tests the cohesive energies of 22 transition metals missed by 0.4 eV per atom on average, and a compound carries its elements' errors in proportion.", "The states at the Fermi level are averaged over about 0.1 eV.", "A label such as Rh1 counts that element's sites, in the structure's order.", "The formation energy is relative to ferromagnetic fcc Co (lower in r²SCAN than its usual form), fcc Rh and hcp Zn.", "Our list of phases has no other structure of this formula, so none was compared.", "r²SCAN puts the magnetic metals Cr, Fe and Co too low in energy beside many of their compounds, so one that has been made can seem unstable, most of all where that element is among its competing phases. In our tests, the formation energies of CoSb, Co₂P, Zr₂Co, HfCo₂, FeGe, FeSi and Cr₃Si lay about 0.1 to 0.2 eV per atom above measured ones, but those of Pt's alloys with Cr or Fe (CrPt₃, FePt, FePt₃ and Fe₃Pt) lay about as far below.", "r²SCAN can give a metal moments that are too large, or that the real one lacks, and can choose the wrong order."], "structure": {"cell": {"a": 8.397, "b": 3.778, "c": 7.571, "beta": 116.82}, "sites": [["Co", "2a", 0, 0, 0], ["Rh", "4i", 0.2483, 0, 0.3729], ["Rh", "4i", 0.252, 0, 0.8777], ["Rh", "4i", 0.5, 0, 0.7534], ["Zn", "2c", 0, 0, 0.5]], "relaxed_in": "r²SCAN", "before_relaxation": {"source": "a calculated one from the Alexandria database", "space_group": "C2/m", "cell": {"a": 8.496, "b": 3.803, "c": 7.647, "beta": 116.72}, "sites": [["Co", "2a", 0, 0, 0], ["Rh", "4i", 0.2494, 0, 0.3728], ["Rh", "4i", 0.2513, 0, 0.8775], ["Rh", "4i", 0.4991, 0, 0.7557], ["Zn", "2c", 0, 0, 0.5]]}}, "values": {"formation_energy_eV_per_atom": -0.089, "energy_above_hull_meV_per_atom": 26, "cohesive_energy_eV_per_atom": 4.94, "band_gap_eV": 0.0, "states_at_fermi_level_per_eV_per_atom": 0.81, "unenhanced_sommerfeld_coefficient_mJ_per_K2_per_mol_of_atoms": 1.91, "density_g_per_cm3": 11.49, "volume_Å3_per_atom": 13.4, "magnetic_order": "antiferromagnetic", "kind_of_order_is_decided_in_this_method": true, "net_moment_μB_per_formula_unit": 0.0, "dimensions_of_bonding": 3, "is_polar": false, "nearest_neighbours_Å": {"Rh–Rh": 2.62, "Co–Rh": 2.65, "Rh–Zn": 2.66}, "neighbours": {"Co": "12 Rh (6 at 2.65 and 6 at 2.66 Å) [cuboctahedron]", "Rh1": "1 Co at 2.65 Å, 8 Rh at 2.65 to 2.70 Å and 3 Zn (1 at 2.66 and 2 at 2.67 Å) [cuboctahedron]", "Rh2": "8 Rh at 2.62 to 2.68 Å, 3 Co (2 at 2.65 and 1 at 2.66 Å) and 1 Zn at 2.68 Å [cuboctahedron]", "Rh3": "8 Rh at 2.62 to 2.70 Å, 2 Co at 2.66 Å and 2 Zn at 2.69 Å [cuboctahedron]", "Zn": "12 Rh at 2.66 to 2.69 Å [cuboctahedron]"}, "shortest_distances_of_other_pairs_Å": {"Co–Co": 3.78, "Zn–Zn": 3.78, "Co–Zn": 3.79}, "lowest_mixture_of_other_formulas": [{"formula": "Rh", "share_of_atoms": 0.518}, {"formula": "RhZn", "space_group": "Pm-3m", "share_of_atoms": 0.25, "formation_energy_eV_per_atom": -0.436, "structure_is_from": "the Materials Project"}, {"formula": "Co7Rh6", "space_group": "R-3m", "share_of_atoms": 0.232, "formation_energy_eV_per_atom": -0.029, "structure_is_from": "our own calculations"}], "energy_above_that_mixture_meV_per_atom": 26}, "run_times": {"relaxation_and_ground_state": ["The learned potential PET-OMat, first guess at the structure, which DFT may not use (8 atoms): 8 s on 4 vCPUs (AMD EPYC).", "r²SCAN single point, 2 runs (8 atoms): 15 s (98 k-points, spin-polarised) and 15 s (480 k-points, light settings) on 4 vCPUs (AMD EPYC).", "r²SCAN single point, 15 runs (spin-polarised): from 10 s (8 atoms, 480 k-points, light settings) to 3.0 min (32 atoms, 200 k-points, light settings) on 16 vCPUs (AMD EPYC), summing to 8.8 min.", "r²SCAN relaxation, 2 runs (spin-polarised): 20 s (8 atoms, 400 k-points, 5 steps) and 48 s (16 atoms, 507 k-points, 4 steps) on 16 vCPUs (AMD EPYC).", "r²SCAN single point with band energies (16 atoms, 507 k-points, bands at 333 k-points, spin-polarised): 83 s on 16 vCPUs (AMD EPYC).", "Together these used 3.1 vCPU-hours."]}}